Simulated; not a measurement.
{"formula": "Dy2Al3Ge4", "space_group": "Cmce", "property": "electric field gradients and quadrupole couplings", "method": {"name": "r²SCAN", "program": "our DFT code", "known_error": "In our tests on 74 crystals, 83 quadrupole couplings of various elements lay typically 10% from the measured ones, and within 25% four times in five, though small ones can be far off."}, "notes": ["The gradients are for atoms at rest. Vzz is the tensor's principal value of largest size. A coupling is the size of eQVzz/h, for the isotope's tabulated quadrupole moment Q (Stone, IAEA, INDC(NDS)-0833, 2021). A site's number counts its element's sites in the structure's order.", "In our tests on five metals of lanthanides with 4f in the core, each relaxed in both codes, our DFT code's and VASP's gradients at atoms other than the lanthanide and Pt differed by up to a quarter, and small ones and their asymmetries by more.", "Any hyperfine field from the 4f moments of Dy is left out.", "The remaining notes are on the crystal's structure and ground state.", "Dy is calculated as trivalent, with its 4f electrons held in the core, so their moment and levels are left out. Its PAW file is pslibrary's, regenerated with an added f projector that was set by agreement with VASP."], "caution": "Some of these results are doubtful; see the notes after them.", "structure": {"cell": {"a": 6.012, "b": 14.626, "c": 7.819}, "sites": [["Dy", "8f", 0, 0.1144, 0.4191], ["Al", "4a", 0, 0, 0], ["Al", "8e", 0.25, 0.2845, 0.25], ["Ge", "8e", 0.25, 0.4556, 0.25], ["Ge", "8f", 0, 0.1866, 0.0547]], "relaxed_in": "r²SCAN", "starting_structure": "a calculated one from the Materials Project"}, "values": {"sites": {"Dy": {"Vzz_1e21_V_per_m2": null}, "Al1": {"Vzz_1e21_V_per_m2": 2.22, "asymmetry": 0.65, "Vzz_axis": "at 85° to its shortest bond (to Ge)", "isotope": "27Al", "quadrupole_coupling_size_MHz": 7.87, "highest_NQR_line_MHz": 2.21}, "Al2": {"Vzz_1e21_V_per_m2": 2.48, "asymmetry": 0.81, "Vzz_axis": "at 90° to its shortest bond (to Ge)", "isotope": "27Al", "quadrupole_coupling_size_MHz": 8.79, "highest_NQR_line_MHz": 2.4}, "Ge1": {"Vzz_1e21_V_per_m2": 9.42, "asymmetry": 0.06, "isotope": "73Ge", "quadrupole_coupling_size_MHz": 44.6, "highest_NQR_line_MHz": 7.44}, "Ge2": {"Vzz_1e21_V_per_m2": 6.7, "asymmetry": 0.5, "isotope": "73Ge", "quadrupole_coupling_size_MHz": 31.8, "highest_NQR_line_MHz": 5.19}}}, "ground_state": {"method": "r²SCAN", "program": "our DFT code", "energy_above_hull_meV_per_atom": 55, "magnetic_order_without_4f_moments": "none"}, "notes_on_the_results": {"notes": ["In 10²¹ V/m², Vzz comes out as −3.2 (asymmetry 0.90) at Dy. That isn't given as a value, since the 4f electrons are frozen as a round shell, which leaves out their own gradient.", "By Löwdin's projections, Al1's p orbital along the axis of Vzz holds 0.60 electrons, and the two across it 0.68 each on average; Al2's p orbital along the axis of Vzz holds 0.60 electrons, and the two across it 0.70 each on average. These counts move charge from anions to cations, so they compare only between sites with like neighbours, and to about 0.03 electron. In our tests an imbalance of under 0.2 electron followed the gradient poorly.", "At Ge1 and Ge2, a coarser mesh of k-points may change the gradient by up to a quarter, or by 0.04 × 10²¹ V/m² where it is small.", "Where the asymmetry is near 1, Vzz's sign and axis say little."]}, "run_times": {"this_property": ["Our DFT code, r²SCAN single point with electric field gradients, 2 runs (18 atoms): 19 s (300 k-points) and 26 s (600 k-points) on 16 vCPUs (AMD EPYC).", "Our DFT code, r²SCAN single point (18 atoms, 300 k-points): 21 s on 16 vCPUs (AMD EPYC).", "Together these used 18 vCPU-minutes."]}}